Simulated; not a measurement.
{"formula": "Ba2Ti11O24", "space_group": "P1", "property": "piezoelectric response", "method": {"name": "r²SCAN, from the Berry phases and stresses of strained cells, the Born charges and the vibrations at Γ, at 0 K", "program": "dft", "known_error": "In our tests of r²SCAN on three crystals like wurtzite, d₃₃ was 2 to 20% from the measured one, and a soft crystal's coefficients, or those whose electrons' and atoms' parts largely cancel, can be much further off."}, "notes": ["The coefficients are the independent ones of one domain, in Voigt's notation, with x along a and y in the plane of a and b. e is for a held strain, and d for a free crystal. Both change sign in the inverted crystal.", "The remaining notes are on the crystal's structure and ground state.", "In a wide-gap oxide of Ti, V, Nb, Ta, Mo or W, the gap in r²SCAN is typically 0 to 15% below the measured edge of absorption, by our tests."], "structure": {"cell": {"a": 7.144, "b": 7.418, "c": 8.898, "alpha": 77.91, "beta": 77.63, "gamma": 84.85}, "sites": [["Ba", "1a", -0.0036, -0.0166, 0.0109], ["Ba", "1a", 0.0157, 0.0104, 0.4391], ["Ti", "1a", 0.2054, 0.5427, 0.7561], ["Ti", "1a", 0.2117, 0.541, 0.4204], ["Ti", "1a", 0.2197, 0.5194, 0.0925], ["Ti", "1a", 0.5, 0.1664, 0.9462], ["Ti", "1a", 0.4989, 0.1859, 0.6048], ["Ti", "1a", 0.5209, 0.1694, 0.2651], ["Ti", "1a", 0.5349, 0.8195, 0.4817], ["Ti", "1a", 0.5348, 0.8181, 0.8375], ["Ti", "1a", 0.8258, 0.4906, 0.3245], ["Ti", "1a", 0.8278, 0.4848, 0.004], ["Ti", "1a", 0.8415, 0.4577, 0.6691], ["O", "1a", 0.0464, 0.641, 0.931], ["O", "1a", 0.0474, 0.6461, 0.603], ["O", "1a", 0.0544, 0.6497, 0.2641], ["O", "1a", 0.3218, 0.3952, 0.5963], ["O", "1a", 0.3264, 0.395, 0.9247], ["O", "1a", 0.3398, 0.4068, 0.2626], ["O", "1a", 0.3632, 0.0905, 0.1489], ["O", "1a", 0.3655, 0.0658, 0.8159], ["O", "1a", 0.3735, 0.0702, 0.4731], ["O", "1a", 0.3507, 0.7287, 0.0121], ["O", "1a", 0.3564, 0.7392, 0.3896], ["O", "1a", 0.3777, 0.7274, 0.6969], ["O", "1a", 0.6486, 0.2859, 0.7236], ["O", "1a", 0.6595, 0.2865, 0.4011], ["O", "1a", 0.6694, 0.2695, 0.0569], ["O", "1a", 0.6514, 0.9482, 0.6178], ["O", "1a", 0.6678, 0.9567, 0.9271], ["O", "1a", 0.6882, 0.9641, 0.2993], ["O", "1a", 0.7062, 0.6075, 0.8319], ["O", "1a", 0.7131, 0.618, 0.4952], ["O", "1a", 0.7141, 0.6061, 0.1613], ["O", "1a", 0.9808, 0.3551, 0.8253], ["O", "1a", 0.9846, 0.3567, 0.1634], ["O", "1a", 0.9841, 0.3625, 0.4936]], "relaxed_in": "r²SCAN", "starting_structure": "a calculated one from the Materials Project"}, "values": {"largest_longitudinal_e_C_per_m2": 0.7, "largest_longitudinal_d_pC_per_N": 7.2, "largest_shear_d_pC_per_N": 11.8, "size_of_hydrostatic_d_pC_per_N": 2.2, "largest_longitudinal_g_mV_m_per_N": 20.8, "largest_thickness_coupling_k2_percent": 0.5, "largest_shear_thickness_coupling_k2_percent": 1.7, "largest_clamped_film_e31f_C_per_m2": 0.98, "largest_harvesting_figure_GPa": 2.9, "e_C_per_m2": {"e11": 0.18, "e12": 0.05, "e13": -0.35, "e14": -0.38, "e15": -0.35, "e16": 0.1, "e21": 0.36, "e22": -0.36, "e23": -0.16, "e24": -0.11, "e25": -0.2, "e26": 0.26, "e31": -0.11, "e32": 0.22, "e33": 0.48, "e34": -0.36, "e35": -0.21, "e36": -0.25}, "d_pC_per_N": {"d11": -0.5, "d12": 0.6, "d13": -0.9, "d14": -7.1, "d15": -4.9, "d16": 6.9, "d21": 1.8, "d22": -2.6, "d23": -0.2, "d24": -2.7, "d25": -3.3, "d26": 7.9, "d31": -0.9, "d32": 0.2, "d33": 2.6, "d34": -6.3, "d35": -2.6, "d36": -6.0}}, "ground_state": {"method": "r²SCAN", "program": "dft", "energy_above_hull_meV_per_atom": 29, "magnetic_order": "none"}, "notes_on_the_results": {"notes": ["Elastic constants, with the atoms free and no field: C₁₁ = 190, C₁₂ = 94.2, C₁₃ = 75.2, C₂₂ = 205, C₂₃ = 92.3, C₃₃ = 298, C₄₄ = 55.1, C₅₅ = 68.0 and C₆₆ = 31.9 GPa, among others.", "The longitudinal e is largest in size along (x, y, z) = (0.08, −0.51, 0.86), at +0.70 C/m². Of that, 0.00 comes from the electrons with the atoms held, and +0.70 from the atoms' shifts.", "A plate's most nearly longitudinal thickness vibration has a coupling k² of up to 0.5%, with the plate's normal along (x, y, z) = (0.33, −0.81, 0.49). Along it, the static permittivity with the cell held is 39.5, and the stiffness against stretching is 199 GPa. A shear thickness vibration's k² is up to 1.7%, with the normal along (x, y, z) = (0.44, 0.90, −0.03). Its motion is along (x, y, z) = (0.70, −0.35, −0.62), with an e of 0.59 C/m² in size and a stiffness at zero field of 55.4 GPa. The static permittivity along that normal is 41.5.", "In a film that its substrate holds in the plane, the transverse coefficient e₃₁,f, which is the charge on its faces for a stretch in the plane, is up to 0.98 C/m² in size, with the film's normal along (x, y, z) = (0.52, 0.52, 0.68). With that normal, e₃₁,f is +0.98 C/m² for a stretch along (x, y, z) = (−0.51, −0.45, 0.73), against +0.28 for one across that. Of the +0.98, −0.10 comes from the electrons with the atoms held, and +1.08 from the atoms' shifts. The harvesting figure e₃₁,f²/ε is up to 2.9 GPa, with the normal along (x, y, z) = (−0.93, −0.27, 0.27), where e₃₁,f is 0.95 C/m² in size and the film's relative permittivity is 34.4.", "In size, the largest longitudinal d is 7.2 pC/N, along (x, y, z) = (−0.73, −0.62, 0.31). The largest voltage coefficient g of a plate with electrodes on its faces, which is d over the free crystal's permittivity, both along its normal, is 20.8 mV m/N, along (x, y, z) = (−0.75, −0.59, 0.30). The largest shear coefficient of any cut is 11.8 pC/N in size, with the field along (x, y, z) = (0.25, 0.95, −0.20), and the shear in a plane that contains the field. The hydrostatic coefficient, which is the polarisation that an equal pressure on all sides gives, is 2.2 pC/N in size."]}, "run_times": {"this_property": ["r²SCAN DFPT Γ-point phonons, permittivity and Born charges with their ground state (37 atoms, 24 k-points, further k-points of its own for the field's response): 5.3 min on 16 vCPUs (Intel Xeon).", "r²SCAN single point with Berry-phase polarisation, 13 runs (37 atoms, 48 k-points): 21 to 53 s each on 16 vCPUs, summing to 7.5 min.", "Together these used 3.4 vCPU-hours."]}}